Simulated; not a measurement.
{"formula": "Fe2SiO4", "space_group": "Pnma", "property": "altermagnetism and spin splitting", "method": {"name": "r²SCAN+U (U = 2.5 eV on Fe)", "program": "dft", "known_error": "Its classing of a given order agreed with a second analysis for all 137 antiferromagnets in our tests, and r²SCAN overstated the largest splitting by 40% in the one metal that we set against photoemission (Yang et al., arXiv:2405.12575)."}, "notes": ["A mean splitting is over a k-mesh with points where symmetry allows no splitting, which in our tests made it typically 5% too low, and can hide most of a small one.", "The search can miss an order that alternates from cell to cell, which would be no altermagnet. In our tests on 166 altermagnets that such a search had put below all other sorts of order, a missed one cut that lead by over 25% in a quarter of them, and lay below the altermagnet in two.", "The remaining notes are on the crystal's structure and ground state.", "In our tests on oxides, the gap in r²SCAN with a U missed measured ones by 0.5 eV on average, and was about as often too wide as too narrow.", "r²SCAN+U can choose the wrong magnetic order, or give one to a crystal that really has none."], "caution": "The crystal's structure or ground state is in some doubt; see the notes after the results.", "values": {"is_altermagnet": true, "largest_spin_moment_within_a_sphere_μB": 3.49, "wave_type": "d", "mean_splitting_in_the_top_1_eV_of_filled_states_eV": 0.004, "mean_splitting_in_the_bottom_1_eV_of_empty_states_eV": 0.008, "largest_splitting_in_those_filled_states_eV": 0.028, "is_clearly_below_other_sorts_of_order": true, "best_other_order_less_best_altermagnet_meV_per_magnetic_atom": 1.4}, "measured": ["Measured: ordered moment 3.83 μB (fayalite, for Fe, 35 K, M2 site, neutron diffraction).", "Measured: ordered moment 4.41 μB (single crystal, for Fe, single-crystal neutron diffraction).", "Measured: ordered moment 3.9 μB (olivine, for Fe, Fe II site, neutron diffraction)."], "structure": {"cell": {"a": 10.501, "b": 6.102, "c": 4.833}, "sites": [["Fe", "4a", 0, 0, 0], ["Fe", "4c", 0.22, 0.25, 0.4846], ["Si", "4c", 0.4024, 0.25, 0.9306], ["O", "4c", 0.0461, 0.25, 0.709], ["O", "4c", 0.4087, 0.25, 0.2671], ["O", "8d", 0.1664, 0.5365, 0.291]], "relaxed_in": "r²SCAN+U (U = 2.5 eV on Fe)", "starting_structure": "a measured one from the Crystallography Open Database"}, "ground_state": {"method": "r²SCAN+U", "program": "dft", "energy_above_hull_meV_per_atom": 0, "magnetic_order": "antiferromagnetic"}, "notes_on_the_results": {"notes": ["In the calculated order, spins are parallel out to 3.31 Å, and opposed in all of the Fe1–Fe2 pairs at 3.63 Å and in all at 3.72 Å. An element's sites are numbered as they come in the structure. The real crystal's pattern can be another.", "It is an altermagnet, of d-wave type. No translation or inversion takes one spin's atoms to the other's, but a twofold screw rotation does. So the two spins' bands are split, with a sign that changes across two surfaces through Γ. Of the orders that were searched, the best that isn't an altermagnet lies 1.4 meV per Fe higher.", "The splittings leave out spin–orbit coupling, and are between each band and the same band of the other spin at its k-point. The largest splitting found in the top 1 eV of the filled states is 0.028 eV, between −0.11 and −0.08 eV from the valence top, at a point near k = (0.33, 0, 0.17). Bands are paired in order of energy, which understates a splitting where they cross. Here k is in the reciprocal axes of the conventional cell.", "The remaining notes are on the crystal's structure and ground state.", "The lowest calculated mixture of competing phases rests on the fitted energy of Fe, with which that metal's compounds are usually off by 0.1 eV for each of its atoms, and seldom by over 0.3. Alloys and other metal-rich compounds of Fe are left out in r²SCAN+U, and one of them might lower the mixture."]}}